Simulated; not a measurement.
{"formula": "V2W3Cr2", "space_group": "R-3m", "property": "relaxed structure and formation energy", "method": {"name": "r²SCAN", "program": "our DFT code", "known_error": "On magnetic metals in our tests, it missed measured formation enthalpies by 0.08 eV per atom and volumes by 2% on average. Its competing phases and elements may have used any of our builds. Put on one zero, their energies agreed within 0.13 meV per atom in nine of ten, but about one magnetic run in fifty ended in another state."}, "notes": ["A learned potential took the relaxation's first steps, and DFT finished it. No distortion of lower symmetry was looked for, except any that an order of spins or orbitals brings, so the crystal may be unstable against one.", "The values with spin–orbit coupling rest on a further run, with no atom moved and the spins started along c. All the others leave it out. In our tests on six compounds, our DFT code and VASP differed by 0.01 eV per atom on average in the coupling's effect on the formation energy.", "The hull is built from a list of measured and predicted phases of these elements, in the same method. Most of those were relaxed by a learned potential and then loosely by DFT, which in a few left the potential's cell as it was.", "In our tests the cohesive energies of 22 transition metals missed by 0.4 eV per atom on average, and a compound carries its elements' errors in proportion.", "The states at the Fermi level are averaged over about 0.1 eV.", "A label such as W1 counts that element's sites, in the structure's order.", "The formation energy is relative to bcc V, bcc W and antiferromagnetic bcc Cr.", "Our list of phases has no other structure of this formula, so none was compared.", "r²SCAN puts the magnetic metals Cr, Fe and Co too low in energy beside many of their compounds, so one that has been made can seem unstable, most of all where that element is among its competing phases. In our tests, the formation energies of CoSb, Co₂P, Zr₂Co, HfCo₂, FeGe, FeSi and Cr₃Si lay about 0.1 to 0.2 eV per atom above measured ones, but those of Pt's alloys with Cr or Fe (CrPt₃, FePt, FePt₃ and Fe₃Pt) lay about as far below."], "caution": "Some of these results are doubtful; see the notes after them.", "values": {"formation_energy_eV_per_atom": 0.027, "energy_above_hull_meV_per_atom": 94, "cohesive_energy_eV_per_atom": 5.72, "band_gap_eV": 0.0, "states_at_fermi_level_per_eV_per_atom": 0.41, "unenhanced_sommerfeld_coefficient_mJ_per_K2_per_mol_of_atoms": 0.97, "density_g_per_cm3": 12.85, "volume_Å3_per_atom": 13.98, "magnetic_order": "ferrimagnetic", "kind_of_order_is_decided_in_this_method": false, "net_moment_μB_per_formula_unit": 0.01, "formation_energy_with_spin_orbit_eV_per_atom": 0.039, "band_gap_with_spin_orbit_eV": 0.0, "states_at_fermi_level_with_spin_orbit_per_eV_per_atom": 0.42, "dimensions_of_bonding": 3, "is_polar": false, "nearest_neighbours_Å": {"V–Cr": 2.57, "W–Cr": 2.61, "W–W": 2.61}, "neighbours": {"V": "4 Cr (1 at 2.57 and 3 at 2.61 Å), 9 W (3 at 2.65, 3 at 3.00 and 3 at 3.07 Å) and 1 V at 2.78 Å", "W1": "6 Cr at 2.61 Å, 2 W at 2.66 Å and 6 V at 3.00 Å", "W2": "4 W (3 at 2.61 and 1 at 2.66 Å), 6 V (3 at 2.65 and 3 at 3.07 Å) and 4 Cr (1 at 2.66 and 3 at 3.05 Å)", "Cr": "4 V (1 at 2.57 and 3 at 2.61 Å), 7 W (3 at 2.61, 1 at 2.66 and 3 at 3.05 Å) and 3 Cr at 3.01 Å"}, "lowest_mixture_of_other_formulas": [{"formula": "V4W5", "space_group": "C2/m", "share_of_atoms": 0.429, "formation_energy_eV_per_atom": -0.09, "structure_is_from": "OQMD"}, {"formula": "VW2", "space_group": "I4/mmm", "share_of_atoms": 0.286, "formation_energy_eV_per_atom": -0.096, "structure_is_from": "OQMD"}, {"formula": "Cr", "share_of_atoms": 0.286}], "energy_above_that_mixture_meV_per_atom": 94}, "structure": {"cell": {"a": 4.274, "c": 18.554}, "sites": [["V", "6c", 0, 0, 0.4251], ["W", "3a", 0, 0, 0], ["W", "6c", 0, 0, 0.1435], ["Cr", "6c", 0, 0, 0.2868]], "relaxed_in": "r²SCAN", "before_relaxation": {"source": "a calculated one from the Alexandria database", "space_group": "R-3m", "cell": {"a": 4.298, "c": 18.584}, "sites": [["V", "6c", 0, 0, 0.4248], ["W", "3a", 0, 0, 0], ["W", "6c", 0, 0, 0.1435], ["Cr", "6c", 0, 0, 0.2867]]}}, "notes_on_the_results": {"notes": ["Another order lies about as low in the rougher runs, and the net moment is small, so the kind of order isn't decided.", "DFT often gives a metal weak moments that the real one lacks, so this one's may not be real."]}, "run_times": {"relaxation_and_ground_state": ["The learned potential PET-OMat, first guess at the structure, which DFT may not use (7 atoms): 8 s on 4 vCPUs (AMD EPYC).", "Our DFT code, r²SCAN single point, 5 runs (7 atoms, spin-polarised): from 22 s (108 k-points) to 83 s (320 k-points, light settings) on 4 vCPUs (AMD EPYC), summing to 4.5 min.", "Our DFT code, r²SCAN single point, 4 runs (14 atoms, 160 k-points, spin-polarised, light settings): 32 to 36 s each on 16 vCPUs (AMD EPYC), summing to 2.2 min.", "Our DFT code, r²SCAN relaxation, 10 runs: from 10 s (7 atoms, 1,350 k-points, 4 steps) to 59 s (14 atoms, 675 k-points, spin-polarised, 10 steps) on 16 vCPUs (AMD EPYC), summing to 4.5 min.", "Our DFT code, r²SCAN relaxation (7 atoms, 392 k-points, 7 steps): 19 s on 4 vCPUs (AMD EPYC).", "Our DFT code, r²SCAN single point, 16 runs: from 7 s (7 atoms, 320 k-points, light settings) to 60 s (14 atoms, 169 k-points, spin-polarised, light settings) on 4 vCPUs (AMD EPYC), summing to 6.1 min.", "Our DFT code, r²SCAN single point, 9 runs (spin-polarised): from 15 s (7 atoms, 1,350 k-points) to 37 s (14 atoms, 196 k-points, light settings) on 16 vCPUs (AMD EPYC), summing to 3.6 min.", "Our DFT code, r²SCAN single point with band energies (7 atoms, 1,350 k-points, bands at 264 k-points, spin-polarised): 25 s on 16 vCPUs (AMD EPYC).", "Our DFT code, r²SCAN single point with density of states (7 atoms, 196 k-points, 1,568-point k-mesh for the density of states, spin-polarised): 9 s on 16 vCPUs (AMD EPYC).", "Our DFT code, r²SCAN+SOC single point with density of states (7 atoms, 196 k-points, 1,568-point k-mesh for the density of states): 26 s on 16 vCPUs (AMD EPYC).", "Together these used 3.8 vCPU-hours."]}}